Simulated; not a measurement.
{"formula": "ScPd", "space_group": "Pm-3m", "property": "relaxed structure and ground state", "method": {"name": "optB86b-vdW", "program": "VASP 6.6.1", "in_general": "The crystal is relaxed with density functional theory in VASP, a plane-wave PAW code, using optB86b-vdW, a nonlocal van der Waals functional, with spin. DFT starts from a learned potential's guess (PET-MAD or PET-OMat) where that lies near the starting structure, and from the starting structure too where the guess goes far. A few collinear magnetic orders are tried wherever a moment survives, and the relaxation keeps the starting symmetry unless such an order lowers it. All this is at 0 K, for perfectly ordered crystals, without zero-point energy, spin–orbit coupling or a Hubbard U. VASP gives the energies, forces and stresses, and our own optimiser moves the atoms and the cell, with the stress corrected for the finite cutoff."}, "values": {"volume_Å3_per_atom": 17.69, "density_g_per_cm3": 7.11, "formation_energy_eV_per_atom": -0.92, "band_gap_eV": 0.0, "magnetic_order": "none"}, "structure": {"cell": {"a": 3.283}, "sites": [["Sc", "1a", 0, 0, 0], ["Pd", "1b", 0.5, 0.5, 0.5]], "relaxed_in": "optB86b-vdW", "starting_structure": "a measured one from the Crystallography Open Database", "before_relaxation": {"space_group": "Pm-3m", "cell": {"a": 3.283}, "sites": [["Sc", "1a", 0, 0, 0], ["Pd", "1b", 0.5, 0.5, 0.5]]}}, "measured": ["Measured at an unlisted temperature: a = 3.283 Å (Transactions of the Metallurgical Society of AIME 224, 1082, 1962; COD 1523179). The relaxed volume is the same."], "notes_on_the_results": {"notes": ["Relaxed ScPd: space group Pm-3m, 2 atoms in the primitive cell, 17.69 Å³ per atom, 7.11 g/cm³", "Neighbours: Sc has 8 Pd at 2.84 Å and 6 Sc at 3.28 Å. Pd has 8 Sc at 2.84 Å and 6 Pd at 3.28 Å.", "Formation energy: −0.920 eV per atom, from hcp Sc (space group P6_3/mmc) and fcc Pd (space group Fm-3m, ferromagnetic in optB86b-vdW, unlike the real metal).", "Magnetism: no moments. No lower state came from starting with parallel spins.", "Band gap (optB86b-vdW): none, so it is a metal. The density of states at the Fermi level, averaged over about 0.1 eV, is 0.67 per eV per atom."]}, "run_times": {"this_calculation": ["VASP, optB86b-vdW single point, 3 runs (2 atoms, light settings): from 15 s (1,024 k-points) to 22 s (128 k-points, spin-polarised) on 16 vCPUs, summing to 55 s.", "The learned potential PET-OMat, finite-difference Hessian to precondition DFT's relaxation, 2 runs (2 atoms): 8 to 9 s each on 4 vCPUs (AMD EPYC).", "VASP, optB86b-vdW relaxation, 2 runs (2 atoms, 3 steps): 31 s (3,456 k-points) and 34 s (1,372 k-points) on 16 vCPUs.", "VASP, optB86b-vdW single point with band energies (2 atoms, 1,372 k-points, bands at 140 k-points): 14 s on 16 vCPUs (AMD EPYC).", "Together these used 37 vCPU-minutes."]}}